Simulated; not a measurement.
{"formula": "Sr2Ag3AuSb4", "space_group": "P-4m2", "property": "orbital make-up of the electronic states", "method": {"name": "r²SCAN+rVV10, with Löwdin's projections of the states", "program": "our DFT code", "known_error": "In our tests on 61 crystals, our DFT code and VASP agreed within 0.05 eV on a centre and 1 point on a share nine times in ten, but another choice of orbitals often changes a share by 10 to 60% of itself, and typically moves a centre by 0.1 eV, or by 0.3 for an early metal's d and 0.7 for a metal's p."}, "notes": ["Our DFT code projects the states on free atoms' orbitals, made orthogonal by Löwdin's method, and our own script averages over energy, so counts and shares are approximate.", "A shell's centre is the mean energy of the middle 80% of its filled states, over all its element's atoms, and its marks are the means around their 10% and 90% points. Its count includes its share of the bonds, so a formally empty shell has one too.", "Energies are from the Fermi level, and states are counted down to −12 eV, or −17 for Sb 5s and Sb 5p. A shell may have gaps between its marks, so its centre is a mean and needn't be a level. Weight in a distant band can pull a mark far out, and the centre too.", "Densities of states are of both spins, and are converged to about 5%, except beside narrow peaks and in dips. Those at the Fermi level are averaged over about 0.1 eV, so beside a steep edge they take in its tail.", "The rest of the states lies in shells that aren't named, such as most elements' outer s, or in no orbital, as between the atoms. Most metals' empty p shells aren't projected on, so their neighbours' counts and shares take in part of that weight.", "The empty d shell of Sr is projected on for the shares, and not for the counts.", "The d shell of Sr is wide enough to take in part of the neighbours' states, so its weight at the Fermi level can be too high.", "These states are calculated without spin–orbit coupling, which would split Au 5d and Sb 5p."], "values": {"filled_shells": {"Ag 4d": {"electrons_per_atom": 9.8, "centre_eV": -5.29, "lower_mark_eV": -6.0, "upper_mark_eV": -4.0}, "Au 5d": {"electrons_per_atom": 9.8, "centre_eV": -4.7, "lower_mark_eV": -5.7, "upper_mark_eV": -3.0}, "Sb 5s": {"electrons_per_atom": 1.8, "centre_eV": -9.57, "lower_mark_eV": -11.2, "upper_mark_eV": -3.5}, "Sb 5p": {"electrons_per_atom": 4.0, "centre_eV": -3.1, "lower_mark_eV": -6.1, "upper_mark_eV": -0.7}}, "states_at_the_fermi_level_per_eV_per_atom": 0.26, "mean_states_per_eV_per_atom_in_ranges_from_the_fermi_level": {"−1.5 to 0 eV": 0.4, "−0.3 to 0 eV": 0.29, "0 to 0.3 eV": 0.23, "0 to 1.5 eV": 0.19}, "shares_at_the_fermi_level_percent": {"Sb 5p": 64, "Sr 4d": 12, "Ag 4d": 8, "Sb 5s": 5, "Au 5d": 4, "the rest": 6}, "states_at_the_fermi_level_per_eV_per_atom_of_its_element": {"Sr 4d": 0.16, "Ag 4d": 0.068, "Au 5d": 0.11, "Sb 5s": 0.034, "Sb 5p": 0.42}}, "structure": {"cell": {"a": 4.668, "c": 11.749}, "sites": [["Sr", "2g", 0, 0.5, 0.2344], ["Ag", "1a", 0, 0, 0], ["Ag", "2g", 0, 0.5, 0.6394], ["Au", "1b", 0.5, 0.5, 0], ["Sb", "1c", 0.5, 0.5, 0.5], ["Sb", "1d", 0, 0, 0.5], ["Sb", "2g", 0, 0.5, 0.8662]], "relaxed_in": "r²SCAN+rVV10", "starting_structure": "a calculated one from the Alexandria database"}, "ground_state": {"method": "r²SCAN+rVV10", "program": "our DFT code", "energy_above_hull_meV_per_atom": 68, "magnetic_order": "none"}, "notes_on_the_results": {"notes": ["Within 1.5 eV of the Fermi level the density of states, per eV and atom and averaged over about 0.1 eV, is highest (0.58) at the lower end of that range. Within 1.5 eV of the Fermi level it is lowest (0.11) at +1.10 eV."]}, "run_times": {"this_property": ["Our DFT code, r²SCAN+rVV10 single point with density of states, 2 runs (10 atoms, 192 k-points, 1,176-point k-mesh for the density of states): 39 to 49 s each on 16 vCPUs (AMD EPYC).", "Of these, the runs added for the analysis of the shells (methods run: r²SCAN+rVV10) used 13 vCPU-minutes.", "Of these, the runs added for the analysis of the Fermi level (methods run: r²SCAN+rVV10) used 10 vCPU-minutes.", "A calculation may also rest on runs that weren't added for it."]}}